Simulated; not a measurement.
{"formula": "Ba3Al5", "space_group": "P6_3/mmc", "property": "electron–phonon coupling and superconductivity", "method": {"name": "Harmonic phonons and their coupling to the electrons by linear response in r²SCAN, without spin–orbit coupling, and then the isotropic Eliashberg equations, with an assumed μ* of 0.13, the conventional value (arXiv:cond-mat/9604124), which we take at the phonons' root mean square energy", "program": "dft", "known_error": "In our tests on 39 superconductors it gave 0.3 to 5.5 times the measured transition temperature, and typically 1.3 times, on 20 its λ was typically 1.5 times the value inferred from experiment, and a few metals that hardly superconduct, or don't, got transitions of up to 12 K."}, "notes": ["The mesh of phonons stands for a supercell 12 Å wide. The electrons' smearing of 0.4 eV, with which the phonons were calculated, can hide a weak charge-density wave. For the sums over the Fermi surface, the phonons and their coupling were interpolated onto a much denser mesh.", "Our own script gets the gap at 0 K, which is Δ and not 2Δ, from the isotropic transition by Mitrović's fit, the coherence length from that gap, and the penetration depth from λ and the plasma energy, as means over directions for a crystal without defects."], "caution": "Some of these results are doubtful; see the notes after them.", "values": {"electron_phonon_coupling_lambda": 0.96, "lambda_by_the_element_that_moves": {"Ba": 0.48, "Al": 0.48}, "three_lowest_branches_share_of_lambda_percent": 13, "most_strongly_coupled_share_of_the_zone_that_gives_half_of_lambda_percent": 39, "superconducting_temperature_K": 5.9, "superconducting_temperature_at_other_mu_star_K": {"0.10": 7.2, "0.16": 4.7}, "superconducting_temperature_anisotropic_K": 7.0, "superconducting_temperature_by_mcmillans_formula_K": 6.3, "superconducting_temperature_by_allen_and_dynes_formula_K": 6.7, "superconducting_gap_meV": 0.96, "gap_spread_percent": 91, "london_penetration_depth_nm": 110, "coherence_length_nm": 40, "sommerfeld_coefficient_with_phonon_enhancement_mJ_per_K2_per_mol_of_formula_units": 19, "states_of_both_spins_at_fermi_level_per_eV_per_atom": 0.52, "plasma_energy_eV": 2.5, "root_mean_square_fermi_speed_1e6_m_per_s": 0.36, "coupling_weighted_logarithmic_mean_phonon_energy_meV": 9.7, "coupling_weighted_root_mean_square_phonon_energy_meV": 14, "lambda_times_mean_square_phonon_energy_meV2": 200, "phonon_energy_below_which_half_of_lambda_lies_meV": 8.8, "highest_phonon_energy_meV": 38}, "structure": {"cell": {"a": 6.041, "c": 14.856}, "sites": [["Ba", "2a", 0, 0, 0], ["Ba", "4f", "1/3", "2/3", 0.126], ["Al", "4f", "1/3", "2/3", 0.616], ["Al", "6h", 0.8439, 0.6878, 0.25]], "relaxed_in": "r²SCAN", "starting_structure": "a calculated one from the Materials Project"}, "ground_state": {"method": "r²SCAN", "program": "dft", "energy_above_hull_meV_per_atom": 4, "magnetic_order": "none"}, "notes_on_the_results": {"notes": ["The density of states is averaged over much less than 0.1 eV, and a mean over that range differs from it.", "The anisotropic transition temperature is from equations that let the gap vary over the Fermi surface, and follow the density of states away from the Fermi level. At a quarter of that temperature, the middle 90% of the states at the Fermi level have gaps of 0.52 to 1.45 meV, a spread of 91% of their mean.", "With an eighth of the points on the mesh for the Fermi surface, λ comes out 4% lower, and the transition 0.4 K lower. The full mesh's density of states is within 3% of the converged one. The phonons' own mesh wasn't refined. At q = (0, 0, 0.5) and q = (0.5, 0, 0.5) in the reciprocal axes of the cell that is given, where a distortion would double the primitive cell, the phonons are merely interpolated, so an instability there could be missed."]}, "run_times": {"this_property": ["r²SCAN single point, 2 runs (16 atoms): 6 s (32 k-points) and 11 s (256 k-points) on 4 vCPUs (AMD EPYC).", "r²SCAN relaxation (16 atoms, 108 k-points, 2 steps): 6 s on 16 vCPUs (AMD EPYC).", "r²SCAN DFPT electron–phonon coupling with its ground state, Boltzmann resistivity and Eliashberg equations (16 atoms, 108 k-points, 4-point q-mesh, 2,048-point fine k- and q-mesh): 49 min on 60 vCPUs (Intel Xeon).", "Together these used 49 vCPU-hours."]}}